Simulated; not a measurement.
{"formula": "Pt9AgZn2", "space_group": "P4/mmm", "property": "plasma frequency and Fermi velocity", "method": {"name": "r²SCAN", "program": "The DFT code and BoltzTraP2 26.3.1", "known_error": "In our tests on 28 metals, its plasma frequencies missed the measured ones by 13% in the median and were mostly too high, most of all in the magnets Fe and FeSn, at 1.7 and 2.6 times the measured."}, "notes": ["BoltzTraP2 interpolated the bands from 1800 irreducible k-points. The sums over the Fermi surface are at 300 K, without spin–orbit coupling. The plasma frequency is Drude's, unscreened. All electrons are taken to have one mean free path λ, which isn't calculated. Correlations that make electrons heavier are left out."], "structure": {"cell": {"a": 3.93, "c": 11.705}, "sites": [["Pt", "1a", 0, 0, 0], ["Pt", "2e", 0, 0.5, 0.5], ["Pt", "2g", 0, 0, 0.3365], ["Pt", "4i", 0, 0.5, 0.1732], ["Ag", "1c", 0.5, 0.5, 0], ["Zn", "2h", 0.5, 0.5, 0.3355]], "relaxed_in": "r²SCAN", "starting_structure": "a calculated one from the Alexandria database"}, "values": {"plasma_frequency_eV": 5.0, "rms_fermi_velocity_1e5_m_per_s": 4.14, "resistivity_times_mean_free_path_1e-16_ohm_m2": 9.03, "lowest_plasma_frequency_eV": 4.8, "highest_plasma_frequency_eV": 5.11, "resistivity_times_mean_free_path_along_best_axis_1e-16_ohm_m2": 8.65, "resistivity_times_mean_free_path_along_worst_axis_1e-16_ohm_m2": 9.9}, "ground_state": {"method": "r²SCAN", "program": "dft", "energy_above_hull_meV_per_atom": 23, "magnetic_order": "none"}, "notes_on_the_results": {"notes": ["The plasma frequency is 5.11 eV in the ab plane and 4.80 along c, with a root mean square of 5.00. On their own k-mesh, these sums have 0.84 states per eV and atom at the Fermi level.", "The resistivity times λ is 8.65 × 10⁻¹⁶ Ω m² in the ab plane and 9.90 along c, with a harmonic mean of 9.03."]}, "run_times": {"this_property": ["r²SCAN single point with band energies (12 atoms, 256 k-points, bands at 56 k-points): 42 s on 4 vCPUs (Intel Xeon).", "r²SCAN single point with band energies, 10 runs (12 atoms, 256 k-points): from 13 s to 66 s (both of those: bands at 600 k-points) on 16 vCPUs, summing to 3.6 min.", "BoltzTraP2, band interpolation and Boltzmann transport, 5 runs (12 atoms): from 4 s (12 bands, 56 irreducible k-points) to 28 s (12 bands, 1,800 irreducible k-points) on 4 vCPUs (AMD EPYC), summing to 53 s.", "Together these used 64 vCPU-minutes."]}}